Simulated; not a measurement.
{"formula": "Tl2MgNp3O12", "space_group": "P-1", "property": "relaxed structure and formation energy", "method": {"name": "r²SCAN+U (U = 1 eV on Np)", "program": "dft", "known_error": "On 18 oxides and halides of Np and Pu in our tests, each left out of the fit of its elements' energies, it missed measured formation enthalpies by 0.04 eV per atom on average, but, partly against estimated enthalpies, it put some halides 0.05 to 0.27 too low."}, "notes": ["A learned potential took the relaxation's first steps, and DFT finished it. No distortion of lower symmetry was looked for, except any that an order of spins or orbitals brings, so the crystal may be unstable against one.", "The values with spin–orbit coupling rest on a further run, with no atom moved and the spins started along c. All the others leave it out.", "The hull is built from a list of measured and predicted phases of these elements, in the same method. Most of those were relaxed by a learned potential and then loosely by DFT, which in a few left the potential's cell as it was.", "The energies of the metals with a U, and of O₂, F₂ and Cl₂, each have a shift that is fitted to measured formation enthalpies.", "A label such as Np1 counts that element's sites, in the structure's order.", "The formation energy is relative to hcp Tl, hcp Mg, Np's fitted energy and O₂'s fitted energy.", "Our list of phases has no other structure of this formula, so none was compared.", "The moments on neptunium are the spins alone, without the orbital moment, which opposes the spin and is usually as large or larger. The real moments on neptunium, and their order, may be quite different, or they may vanish.", "Neptunium has no stable isotope, so this crystal is radioactive.", "The formation energy isn't corrected for spin–orbit coupling.", "In our tests on NpO₂ and PuO₂, the gap in r²SCAN+U was 0.9 to 1.4 eV too narrow (against the measured gaps in McCleskey et al., J. Appl. Phys. 113, 013515, 2013).", "With spin–orbit coupling a gap in r²SCAN+U is usually too narrow, so it needn't be nearer the real one than the gap without.", "r²SCAN+U can choose the wrong magnetic order, or give one to a crystal that really has none.", "With a U, an order of the f orbitals can distort a crystal far more than it really does."], "caution": "Some of these results are doubtful; see the notes after them.", "values": {"formation_energy_eV_per_atom": -2.392, "energy_above_hull_meV_per_atom": 98, "band_gap_eV": 1.35, "gap_is_direct": false, "least_direct_gap_eV": 1.38, "density_g_per_cm3": 6.96, "volume_Å3_per_atom": 17.71, "magnetic_order": "ferromagnetic", "kind_of_order_is_decided_in_this_method": false, "net_moment_μB_per_formula_unit": 1.0, "band_gap_with_spin_orbit_eV": 0.96, "dimensions_of_bonding": 3, "is_polar": false, "nearest_neighbours_Å": {"Np–O": 1.84, "Mg–O": 2.04, "Tl–O": 2.8}, "neighbours": {"Tl": "6 O at 2.80 to 3.33 Å [1 more O at 3.50 Å]", "Mg": "6 O (2 at 2.04, 2 at 2.06 and 2 at 2.08 Å) [MgO₆ octahedron, angles 87 to 93°]", "Np1 and Np2": "6 O (4 at 1.84 to 1.98 and 2 at 2.22 to 2.27 Å) [NpO₆ octahedron, uneven bonds, angles 86 to 94°]", "Np3": "6 O (2 at 1.88, 2 at 2.06 and 2 at 2.31 Å) [NpO₆ octahedron, uneven bonds]", "O1 and O2": "1 Np at 1.84 to 1.86 Å, 1 Mg at 2.06 to 2.08 Å and 1 Tl at 3.08 to 3.33 Å", "O3 and O4": "2 Np (1 at 1.96 to 1.98 and 1 at 2.27 to 2.31 Å) (137 to 139° apart) and 1 Tl at 3.08 to 3.09 Å", "O5": "1 Np at 1.88 Å, 1 Mg at 2.04 Å and 1 Tl at 2.84 Å", "O6": "2 Np at 2.06 and 2.22 Å (136° apart) and 1 Tl at 2.80 Å"}, "shortest_distances_of_other_pairs_Å": {"Mg–Np": 3.69, "Tl–Np": 3.74, "Tl–Mg": 3.82, "Np–Np": 3.97}, "lowest_mixture_of_other_formulas": [{"formula": "Np2O5", "space_group": "C2/c", "share_of_atoms": 0.389, "formation_energy_eV_per_atom": -3.232, "structure_is_from": "the Materials Project"}, {"formula": "MgNpO4", "space_group": "Cmmm", "share_of_atoms": 0.333, "formation_energy_eV_per_atom": -2.975, "structure_is_by_analogy": true}, {"formula": "Tl2O3", "space_group": "Ia-3", "share_of_atoms": 0.278, "formation_energy_eV_per_atom": -0.872, "structure_is_from": "the Materials Project"}], "energy_above_that_mixture_meV_per_atom": 98}, "structure": {"cell": {"a": 7.389, "b": 7.401, "c": 7.465, "alpha": 64.67, "beta": 64.7, "gamma": 64.91}, "sites": [["Tl", "2i", 0.4914, 0.6586, 0.7026], ["Mg", "1a", 0, 0, 0], ["Np", "1b", 0, 0, 0.5], ["Np", "1c", 0, 0.5, 0], ["Np", "1d", 0.5, 0, 0], ["O", "2i", 0.0555, 0.0574, 0.6855], ["O", "2i", 0.0692, 0.6849, 0.0497], ["O", "2i", 0.0719, 0.6624, 0.7026], ["O", "2i", 0.2987, 0.9364, 0.344], ["O", "2i", 0.3138, 0.9472, 0.9315], ["O", "2i", 0.3355, 0.3139, 0.9428]], "relaxed_in": "r²SCAN+U (U = 1 eV on Np)", "before_relaxation": {"source": "a calculated one from the Alexandria database", "space_group": "R-3m", "cell": {"a": 7.899, "c": 17.805}, "sites": [["Tl", "6c", 0, 0, 0.3887], ["Mg", "3a", 0, 0, 0], ["Np", "9d", 0.5, 0, 0.5], ["O", "18h", 0.1261, 0.8739, 0.9342], ["O", "18h", 0.1309, 0.8691, 0.1918]]}}, "notes_on_the_results": {"notes": ["The crystal's relaxation moved far from the starting structure.", "The crystal's relaxation began in space group R-3m with 18 atoms in the primitive cell, and didn't keep that symmetry.", "Through its 6 O, Tl shares faces with 1 Mg and 2 Np, and corners with 3 Np. Through its 6 O, Mg shares faces with 2 Tl, and corners with 6 Np. Through their 6 O, Np1 and Np2 each share faces with 2 Tl, and corners with 2 Mg and 4 Np (Np–O–Np 136 to 139°). Through its 6 O, Np3 shares corners with 6 Tl, 2 Mg and 4 Np (Np–O–Np 136 to 137°).", "The magnetic order is undecided, since the lowest states are too close to rank with confidence. The spins lie 7.4 Å or more apart and hardly couple, so they would be paramagnetic at all but the lowest temperatures.", "The gap depends on the order: in r²SCAN+U and on the same k-points, another state, with opposed spins and no net moment, has a gap that is 0.05 eV wider.", "Occupations of the f shells' natural orbitals, out of 1 for each spin, with U = 1 eV on Np: Np2, 0.53, 0.41, 0.25, 0.23, 0.22, 0.18, 0.00 in both spins; Np1, 0.54, 0.43, 0.25, 0.23, 0.21, 0.18, 0.00 in both spins; Np3, majority 1.00, 0.52, 0.35, 0.21, 0.16, 0.15, 0.09 and minority 0.44, 0.26, 0.18, 0.13 × 2, 0.09, 0.00. These 5f orbitals are found without spin–orbit coupling, which would mix them, so the real states are combinations of them.", "The electrons with a U may settle in several states, and this is the lowest that a search found in this cell. The orbitals with a U have less symmetry than the starting structure, and the atoms were free to follow.", "The band gap is indirect, from Γ to the zone-boundary point k = (0.5, 0, 0). Both edges of the gap belong to the minority spin. The least direct gap within one spin lies at Γ. Here k is in the reciprocal axes of the conventional cell."]}, "run_times": {"relaxation_and_ground_state": ["The learned potential PET-OMat, first guess at the structure, which DFT may not use (18 atoms): 8 s on 4 vCPUs (Intel Xeon).", "r²SCAN+U single point, 12 runs (18 atoms): from 41 s to 1.9 min (both of those: 3×3×3 k-mesh, spin-polarised) on 4 vCPUs (Intel Xeon), summing to 14 min.", "r²SCAN+U single point, 15 runs (spin-polarised): from 17 s (18 atoms, 3×3×3 k-mesh) to 4.3 min (36 atoms, 72 k-points) on 16 vCPUs, summing to 13 min.", "r²SCAN+U search for the lowest filling of the orbitals, 3 runs (18 atoms, spin-polarised, light settings): from 56 s (12 k-points) to 7.2 min (2×2×2 k-mesh) on 4 vCPUs (Intel Xeon), summing to 12 min.", "r²SCAN+U relaxation, 2 runs (18 atoms, spin-polarised): 6.3 min (60 k-points, 18 steps) and 6.4 min (4×4×4 k-mesh, 20 steps) on 16 vCPUs (Intel Xeon).", "r²SCAN+U single point with band energies, 3 runs (18 atoms, spin-polarised): from 22 s (3×3×3 k-mesh, bands at 14 k-points) to 2.3 min (144 k-points, bands at 51 k-points) on 16 vCPUs (Intel Xeon), summing to 4.6 min.", "r²SCAN+U+SOC single point with band energies, 2 runs (18 atoms, 3×3×3 k-mesh): 2.9 min (bands at 14 k-points) and 20 min (with a search for the band edges over many further k-points) on 16 vCPUs (Intel Xeon).", "Together these used 16 vCPU-hours."]}}